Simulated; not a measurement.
{"formula": "Pd5CuAl4", "space_group": "P4/mmm", "property": "Bader charges", "method": {"name": "r²SCAN, with Bader's analysis of the density", "program": "our DFT code", "known_error": "In our tests on over 100 crystals, our DFT code's and VASP's mean charges of an element differed by 0.01 e in the median, and by about 0.3 e at most, in perchlorates, where our DFT code's match a calculation with all the electrons."}, "notes": ["Sites are numbered by element in the order of the structure's list, and are given only where an element's atoms differ by 0.05 e or more.", "A Bader charge is not an oxidation state: in a salt it's usually smaller, and in an alloy it also counts how the atoms share the space.", "Our own script averages the atoms' charges, and gives any maximum of the density on a bond between two like atoms of a non-metal or metalloid to those atoms.", "Electrons between the atoms, as in an electride, count as an atom's unless the density has a maximum there."], "structure": {"cell": {"a": 3.052, "c": 14.992}, "sites": [["Pd", "1a", 0, 0, 0], ["Pd", "2g", 0, 0, 0.2032], ["Pd", "2g", 0, 0, 0.4001], ["Cu", "1d", 0.5, 0.5, 0.5], ["Al", "2h", 0.5, 0.5, 0.1019], ["Al", "2h", 0.5, 0.5, 0.3067]], "relaxed_in": "r²SCAN", "starting_structure": "a calculated one from the Alexandria database"}, "values": {"mean_charges_e": {"Pd": -1.52, "Cu": 0.16, "Al": 1.86}, "charges_of_unlike_sites_e": {"Pd1": -1.8, "Pd2": -1.74, "Pd3": -1.15, "Al1": 1.81, "Al2": 1.9}, "mean_basin_volumes_Å3": {"Pd": 20.5, "Cu": 11.5, "Al": 6.4}}, "ground_state": {"method": "r²SCAN", "program": "our DFT code", "energy_above_hull_meV_per_atom": 32, "magnetic_order": "none"}, "run_times": {"this_property": ["Our DFT code, r²SCAN single point with Bader charges (10 atoms, 676 k-points): 28 s on 4 vCPUs (AMD EPYC)."]}}